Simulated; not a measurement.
{"formula": "NH4ZrSnF7", "space_group": "Pmna", "property": "band gap under pressure", "method": {"name": "r²SCAN, from cells of slightly less and more volume with the shape and atoms relaxed, at 0 K", "program": "dft", "known_error": "In our tests of r²SCAN on nine mostly stiff crystals without moments, the gap's dE/d ln V was on average 1.0 eV from the measured one and its dE/dP 7 meV per GPa, though a soft crystal's error per GPa can be many times that."}, "notes": ["The slopes leave out spin–orbit coupling, which can change them.", "The remaining notes are on the crystal's structure and ground state.", "The gap of a halide in r²SCAN is typically 25 to 35% too narrow, by our tests."], "caution": "Some of these results are doubtful; see the notes after them.", "values": {"gap_slope_with_pressure_meV_per_GPa": -93.5, "gap_slope_with_log_volume_eV": 4.38, "least_direct_gap_slope_with_log_volume_eV": 4.23, "hydrostatic_bulk_modulus_GPa": 46.8}, "structure": {"cell": {"a": 8.429, "b": 6.072, "c": 12.407}, "sites": [["N", "4g", 0.25, 0.2741, 0.25], ["H", "8i", 0.1566, 0.179, 0.2239], ["H", "8i", 0.213, 0.3729, 0.3115], ["Zr", "4h", 0, 0.251, 0.9173], ["Sn", "4h", 0, 0.2597, 0.5911], ["F", "4e", 0.1414, 0, 0], ["F", "4h", 0, -0.0021, 0.8092], ["F", "4h", 0, 0.3757, 0.073], ["F", "4h", 0, 0.3917, 0.4152], ["F", "4h", 0, 0.389, 0.76], ["F", "8i", 0.2338, 0.3428, 0.8963]], "relaxed_in": "r²SCAN", "starting_structure": "a measured one from the Crystallography Open Database"}, "ground_state": {"method": "r²SCAN", "program": "dft", "energy_above_hull_meV_per_atom": 0, "band_gap_eV": 4.33, "band_gap_with_spin_orbit_eV": 4.33, "magnetic_order": "none"}, "notes_on_the_results": {"notes": ["With 2% less and more volume (steps of 0.02 in ln V), and the shape and atoms relaxed, the pressure changes by +0.99 and −0.88 GPa, which is a bulk modulus of 46.8 GPa. Each 1% of volume changes a by 0.30%, b by 0.34% and c by 0.36%.", "The r²SCAN gap changes by −87 meV when squeezed and by +88 meV when stretched, so dE/d ln V is 4.38 eV and dE/dP is −93.5 meV per GPa.", "The least direct gap changes by −84 meV when squeezed and by +85 meV when stretched, so its dE/d ln V is 4.23 eV and its dE/dP is −90.3 meV per GPa.", "Its elastic constants didn't settle whether the structure is mechanically stable, and these results are for it with its symmetry kept."]}, "run_times": {"this_property": ["r²SCAN relaxation in a fixed cell, 6 runs (56 atoms, 72 k-points): from 37 s (4 steps) to 96 s (6 steps) on 16 vCPUs (Intel Xeon), summing to 6.6 min.", "r²SCAN single point with band energies, 3 runs (56 atoms, bands at 36 k-points): from 15 s (16 k-points) to 33 s (18 k-points) on 16 vCPUs, summing to 79 s.", "Together these used 2.1 vCPU-hours."]}}